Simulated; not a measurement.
{"series": "Rh(CH2CHCH2)3* + O* → Rh(CH2CHCH2)2* + CH2CH(CH2)O* on Rh(211)", "what_changes": "the layer that covers the face", "about": "These values are gathered from the members' own records, and the series may have further members that aren't given here. A pair of members is compared in the methods that have both. The methods disagree on it if two put it in opposite orders, each by more than any stated margin, and it's otherwise too close to tell if one is within that margin. Signs are counted likewise. A percentage is null where the mean size is within the margin. Agreement between methods doesn't show that they're right.", "quantities": [{"quantity": "the top above the reactants, in eV", "methods_and_checks": ["Plane-wave PAW DFT. rev-vdW-DF2 made the structures and vibrations, from starts that learned potentials proposed, and r²SCAN+rVV10, optB88-vdW and RPBE are single points on those structures. optB88-vdW is close kin to rev-vdW-DF2, so their agreement shows little. RPBE has no dispersion, so it binds large fragments too weakly, to the slab and to each other. A star marks what is adsorbed. Energies are electronic, with no zero-point energy unless they say so. PET-MAD ran with D3 dispersion. A covered cell keeps its whole layer, and no barrier to getting through that is counted. Against 15 barriers of small molecules on Ru, Rh, Ir and NiAl, derived from measurements (three are those of functionals that match molecular beams, one of them RPBE), the mean absolute error was 0.41 eV (46% of the mean size) in rev-vdW-DF2, 0.50 (55%) in r²SCAN+rVV10, 0.35 (39%) in optB88-vdW and 0.16 (18%) in RPBE. On average rev-vdW-DF2 put the 7 from the gas 0.56 eV (77%) too low, the 5 splittings on the surface 0.29 eV (31%) too low and the 3 recombinations 0.28 eV (22%) too high. In rev-vdW-DF2, 29 differences between them of over 0.2 eV (0.87 on average) were 58% off, and 86% had the right sign. So rev-vdW-DF2 missed our pass mark (0.2 eV and 25%, with differences under 50% off and 85% right in sign). RPBE met it. Trends between faces are barely tested. No measured case had a halogen, a precursor or a large ligand, or was on Mo or a silicide. That check is of clean faces. Among spectators only two values were checked, water's binding among O on Ru and CO's barrier to burning among O on Rh (with 0.44 of a layer, against the measured 0.5), and the mean absolute error was 0.18 eV (20% of the mean size) in rev-vdW-DF2, 0.33 (37%) in r²SCAN+rVV10, 0.18 (21%) in optB88-vdW and 0.27 (30%) in RPBE. These are too few for a pass."], "members": [{"member": "none", "note": "On the lowest proposed path DFT couldn't converge this step's saddle, so the barrier is only an estimate, which may be too high or too low.", "rev-vdW-DF2": 1.16, "r²SCAN+rVV10": 1.27, "optB88-vdW": 1.11, "RPBE": 1.31}, {"member": "O*, 14 in the cell, or 7.9 a nm²", "note": "On the lowest proposed path DFT couldn't converge this step's saddle, so the barrier is only an estimate, which may be too high or too low. Its own record lists doubts. ", "rev-vdW-DF2": 2.35, "r²SCAN+rVV10": 2.44, "optB88-vdW": 2.26, "RPBE": 2.26}], "agreement": {"margin": 0.05, "all methods but RPBE": {"on_each_member's_sign": {"agree": 2, "disagree": 0}, "on_each_pair's_order": {"agree": 1, "disagree": 0}}, "all methods": {"on_each_member's_sign": {"agree": 2, "disagree": 0}, "on_each_pair's_order": {"agree": 1, "disagree": 0}}, "r²SCAN+rVV10 against rev-vdW-DF2": {"on_each_member's_sign": {"agree": 2, "disagree": 0}, "on_each_pair's_order": {"agree": 1, "disagree": 0}, "mean_difference": 0.1, "mean_absolute_difference_as_percent_of_the_mean_size": 5.7, "mean_absolute_difference_in_changes_between_members_as_percent_of_their_mean_size": 1.7}, "optB88-vdW against rev-vdW-DF2": {"on_each_member's_sign": {"agree": 2, "disagree": 0}, "on_each_pair's_order": {"agree": 1, "disagree": 0}, "mean_difference": -0.07, "mean_absolute_difference_as_percent_of_the_mean_size": 4.0, "mean_absolute_difference_in_changes_between_members_as_percent_of_their_mean_size": 3.4}, "RPBE against rev-vdW-DF2": {"on_each_member's_sign": {"agree": 2, "disagree": 0}, "on_each_pair's_order": {"agree": 1, "disagree": 0}, "mean_difference": 0.03, "mean_absolute_difference_as_percent_of_the_mean_size": 6.8, "mean_absolute_difference_in_changes_between_members_as_percent_of_their_mean_size": 20.2}}}]}